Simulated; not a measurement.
{"series": "On bare rutile SnO₂(110), one Sn atom takes 3 of an anionic ligand", "what_changes": "the ligand", "about": "These values are gathered from the members' own records, and the series may have further members that aren't given here. A pair of members is compared in the methods that have both. The methods disagree on it if two put it in opposite orders, each by more than any stated margin, and it's otherwise too close to tell if one is within that margin. Signs are counted likewise. A percentage is null where the mean size is within the margin. Agreement between methods doesn't show that they're right.", "quantities": [{"quantity": "the energy to take up the last ligand from its acid, in eV", "methods_and_checks": ["A model of a step in thermal atomic layer etching. Materials and reagents are varied systematically, so this pair needn't be a known or workable etch. Each value is the energy of its equation's right side less the left, so a large positive one is a very unfavourable step. What isn't in square brackets is a gas. Each gas is the one written molecule, though some would condense or form dimers, as those of Al and Ga do strongly. Plane-wave PAW DFT, with no zero-point terms. Learned potentials proposed the structures, r²SCAN+rVV10 converged them, and any other method is a single point on those. RPBE has no dispersion term, so can put a state that dispersion binds, as it does a large adsorbed molecule, far too high. This sort missed our check against whether acetylacetone etches oxide powders continuously, a little or not at all, which tests only an order. Over 9 cases, the energy of an atom's whole removal from one flat face in r²SCAN+rVV10 put 7 of 20 like pairs (35%) in the measured order, where the mark was 75% and chance gives 50%. So these energies alone don't tell which oxides an acid etches. No other acid was tested. Split afterwards, 4 of 6 pairs of one valence were right, but only 3 of the other 14. The likely reason is that these energies lack the entropy of the gas that is used up, and so favour a metal that takes more ligands. With two or more ligands on the atom, one search alone can miss a far lower form. "], "members": [{"member": "CF₃COO", "note": "No reliable value was found."}, {"member": "CH₃COO", "note": "[Sn with 2 CH₃COO, 2 H] + CH₃COOH → [Sn with 3 CH₃COO, 3 H]. With 3 CH₃COO, 1 proton lies under the surface, and no way there was calculated. So that state's energy isn't that of binding on top. With 3 CH₃COO, 1 of the surface's own O has changed site. That state's energy includes this, on which the methods can differ much. By a learned potential, the surface with 3 CH₃COO on its Sn atom and 3 H on its O atoms is metastable by about 1.1 eV. Its own record lists a doubt.", "r²SCAN+rVV10": -0.77, "HSE06-D3(BJ)": -0.53, "rev-vdW-DF2": -0.67, "RPBE": 0.01, "ωB97M-V": -0.68}, {"member": "Me₂amd", "note": "[Sn with 2 Me₂amd, 2 H] + H(Me₂amd) → [Sn with 3 Me₂amd, 3 H]. With 3 Me₂amd, the Sn atom has moved 4.9 Å from its site, and is already partly removed. Me₂amd is N,N'-dimethylacetamidinate. By a learned potential, the surface with 3 Me₂amd on its Sn atom and 3 H on its O atoms is metastable by about 3.1 eV. Its own record lists a doubt.", "r²SCAN+rVV10": 0.27, "HSE06-D3(BJ)": 0.12, "rev-vdW-DF2": 0.07, "RPBE": 0.15}, {"member": "OCH₃", "note": "[Sn with 2 OCH₃, 2 H] + CH₃OH → [Sn with 3 OCH₃, 3 H]. With 2 OCH₃, 1 of the surface's own O has changed site. That state's energy includes this, on which the methods can differ much. With 3 OCH₃, the Sn atom has moved 5.7 Å from its site, and is already partly removed. By a learned potential, the surface with 2 OCH₃ on its Sn atom and 2 H on its O atoms is metastable by about 1.6 eV. Its own record lists a doubt.", "r²SCAN+rVV10": -1.73, "HSE06-D3(BJ)": -1.62, "ωB97M-V": -1.8}, {"member": "OiPr", "note": "[Sn with 2 OiPr, 2 H] + iPrOH → [Sn with 3 OiPr, 3 H]. With 3 OiPr, the Sn atom has moved 5.7 Å from its site, and is already partly removed. OiPr is isopropoxide. By a learned potential, the surface with 3 OiPr on its Sn atom and 3 H on its O atoms is metastable by about 2.2 eV. Its own record lists a doubt.", "r²SCAN+rVV10": -1.89, "HSE06-D3(BJ)": -1.97, "rev-vdW-DF2": -1.42, "RPBE": -0.67, "ωB97M-V": -2.1}, {"member": "SCH₃", "note": "[Sn with 2 SCH₃, 2 H] + CH₃SH → [Sn with 3 SCH₃, 3 H]. With 2 SCH₃, 1 proton lies under the surface, and no way there was calculated. So that state's energy isn't that of binding on top. With 3 SCH₃, the Sn atom has moved 5.7 Å from its site, and is already partly removed. By a learned potential, the surface with 2 SCH₃ on its Sn atom and 2 H on its O atoms is metastable by about 1.8 eV. Its own record lists a doubt.", "r²SCAN+rVV10": -1.5, "HSE06-D3(BJ)": -1.72, "rev-vdW-DF2": -1.22, "RPBE": -0.85}, {"member": "acac", "note": "[Sn with 2 acac, 2 H] + Hacac → [Sn with 3 acac, 3 H]. With 2 acac, 1 proton lies under the surface, and no way there was calculated. So that state's energy isn't that of binding on top. With 3 acac, the Sn atom has moved 6.6 Å from its site, and is already partly removed. acac is acetylacetonate. By a learned potential, the surface with 2 acac on its Sn atom and 2 H on its O atoms is metastable by about 2.6 eV. Its own record lists a doubt.", "r²SCAN+rVV10": -1.0, "HSE06-D3(BJ)": -1.02, "rev-vdW-DF2": -0.7, "RPBE": 0.22}, {"member": "acnac", "note": "[Sn with 2 acnac, 2 H] + Hacnac → [Sn with 3 acnac, 3 H]. With 2 acnac, 1 proton lies under the surface, and no way there was calculated. So that state's energy isn't that of binding on top. With 3 acnac, the Sn atom has moved 4.8 Å from its site, and is already partly removed. acnac is 4-iminopent-2-en-2-olate. By a learned potential, the surface with 2 acnac on its Sn atom and 2 H on its O atoms is metastable by about 2.0 eV. Its own record lists a doubt.", "r²SCAN+rVV10": -1.47, "HSE06-D3(BJ)": -1.6, "rev-vdW-DF2": -1.09, "RPBE": 0.07}, {"member": "dmae", "note": "No reliable value was found."}, {"member": "tfac", "note": "[Sn with 2 tfac, 2 H] + Htfac → [Sn with 3 tfac, 3 H]. With 2 tfac, 1 proton lies under the surface, and no way there was calculated. So that state's energy isn't that of binding on top. With 3 tfac, the Sn atom has moved 2.2 Å from its site, and is already partly removed. tfac is trifluoroacetylacetonate. By a learned potential, the surface with 3 tfac on its Sn atom and 3 H on its O atoms is metastable by about 2.5 eV. Its own record lists a doubt.", "r²SCAN+rVV10": -1.01, "HSE06-D3(BJ)": -0.78, "rev-vdW-DF2": -0.61, "RPBE": 0.84, "ωB97M-V": -1.08}]}]}